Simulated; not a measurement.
{"formula": "FeNbMoO6", "space_group": "P4_2nm", "property": "altermagnetism and spin splitting", "method": {"name": "r²SCAN+U (U = 2.5 eV on Fe and 2.7 eV on Mo)", "program": "dft", "known_error": "Its classing of a given order agreed with a second analysis for all 137 antiferromagnets in our tests, so it is as sure as the calculated order and structure."}, "notes": ["In the calculated order, spins are parallel out to 3.13 Å, and opposed in half of the Fe–Mo pairs at 3.65 Å and in all of the Fe–Fe pairs at 4.68 Å. The real crystal's pattern can be another.", "The remaining notes are on the crystal's structure and ground state.", "The gap in r²SCAN+U may be too narrow, but a U on Mo or W can also open a gap in a crystal that is really a metal.", "r²SCAN+U can choose the wrong magnetic order, or give one to a crystal that really has none."], "structure": {"cell": {"a": 4.683, "c": 9.362}, "sites": [["Fe", "2a", 0, 0, 0], ["Nb", "2a", 0, 0, 0.3382], ["Mo", "2a", 0, 0, 0.6652], ["O", "4c", 0.1934, 0.1934, 0.497], ["O", "4c", 0.2077, 0.2077, 0.8201], ["O", "4c", 0.2151, 0.2151, 0.1766]], "relaxed_in": "r²SCAN+U (U = 2.5 eV on Fe and 2.7 eV on Mo)", "starting_structure": "a calculated one from the Alexandria database"}, "values": {"is_altermagnet": false, "largest_spin_moment_within_a_sphere_μB": 3.41, "best_other_order_less_best_altermagnet_meV_per_magnetic_atom": -12}, "ground_state": {"method": "r²SCAN+U", "program": "dft", "energy_above_hull_meV_per_atom": 56, "magnetic_order": "antiferromagnetic"}, "notes_on_the_results": {"notes": ["It isn't an altermagnet, since a translation takes one spin's atoms to the other's, which makes the two spins' bands the same at every k-point. Of the orders that were searched, the best altermagnet lies 12 meV per Fe or Mo atom higher."]}}